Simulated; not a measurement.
{"property": "hyperfine couplings of a paramagnetic defect, as ESR and ENDOR would see them", "host": "zinc-blende GaAs", "formula": "GaAs", "defect": "Bi on a site of Ga", "symbol": "Bi_Ga", "charge": 1, "spin_S": "1/2", "method": "Every coupling is calculated by DFT, and not measured, in the plane-wave PAW program VASP 6.6.1 (a patched build), with the tensors as in Szász, Hornos, Marsman and Gali (Phys. Rev. B 88, 075202). Each is under its method's name: the screened hybrid HSE06; DD-PBE0, an unscreened hybrid with a share of 1/ε∞ = 0.086 of exact exchange (with ε∞ from r²SCAN in our DFT code); the meta-GGA r²SCAN; or the GGA PBEsol. With less exact exchange a trapped carrier tends to spread further. The cell has 216 sites, on r²SCAN's lattice from our DFT code, with one mean-value k-point, a cutoff of 400 eV and the PAW files As_GW, Bi_d and Ga_GW. The starting structure and the spin came from an earlier search over sites, shapes and spins, in r²SCAN and HSE06 in our DFT code. HSE06 relaxed it at that spin, aiming at forces under 0.05 eV/Å. Each method was then made self-consistent at that one structure and spin, from HSE06's orbitals. To show the one k-point's error, which is probably smaller in the hybrids, PBEsol was also run on a 2×2×2 Monkhorst–Pack mesh. It leaves out the frozen core's polarisation at As, Bi and Ga. No quadrupole coupling is given for Bi and Ga, as the field gradient there depends too much on the PAW file or on spin–orbit coupling. The calculation is scalar-relativistic, with no spin–orbit coupling, and so has no g shift and no orbital term. It has no vibrations either. Nuclear spins, moments and abundances are from EasySpin's table, after Stone (IAEA INDC(NDS)-0658 and 0650).", "lab_check": "For nuclei other than transition-metal guests' own, the method passed its check against 73 measured couplings of 45 centres: HSE06's median error in a coupling's size was 7%, with 65 within 30%. DD-PBE0's was 7%, r²SCAN's 10% and PBEsol's 19%. HSE06's median error in 16 measured quadrupole couplings' sizes was 8%, and 58 of 71 centres had the point group of their source's model. Signs weren't checked, and many of the measured values were read from abstracts or from others' tables. Another 8 measured centres have no finished calculation.", "known_error": "In tests in HSE06 on a few centres, the largest coupling of the atom with the most spin changed by up to 7% in a cell twice as large (5 centres, in SiC, AlN, Si₃N₄ and HfO₂), by up to 3% with a higher cutoff and finer grids (9 centres), and by under 1% when relaxed further (10). In the first two of those tests, weaker couplings changed by up to 11% and 6%. All of those were at the Γ point. For five more centres in smaller cells of InGaZnO₄, In₂O₃ and ZnO, three of them at a mean-value point, the higher cutoff and finer grids changed none by over 4%. In narrower gaps the spin reaches further, and the errors are larger: for Se⁺ in Si, in PBEsol, 512 sites on a mesh changed the nearest Si's coupling by about 20%, and a weaker one by over a factor of two. Each PAW file was tested on a few small radicals or free ions, against all-electron X2C in PySCF in the same functional, with the coupling's operator by our own code. Each isotope below has VASP's error in a for the worst test with s-like spin, and for the worst with pure p or d spin, whose a comes from polarisation alone, where there was such a test. Those errors are percentages of the all-electron HSE06 value, and a positive one lies on the side away from zero. With p or d spin, much of r²SCAN's and PBEsol's difference from HSE06 in a is this error in the core's treatment, so b and the atoms' spins compare the functionals more fairly. The field gradients weren't tested in that way. Quadrupole couplings of B, Zn, Ga, Ge and In may be somewhat off. Searching 47 defects again, with three times the random moves, found a state that was over 0.1 eV lower at 5 of their 154 stable charges (3%), all in oxides.", "definitions": "Couplings are for H = S·A·I, with the state's whole spin S, and include the sign of the isotope's magnetic moment. The isotropic part a is the contact term. The axial part b is half of the dipolar principal value of largest size, so an axial tensor has a + 2b along its axis and a − b across it. At g = 2, 28.0 MHz splits a line by 1 mT. Vzz is the electric field gradient's principal value of largest size, and η is |Vxx − Vyy|/|Vzz|. In the methods other than HSE06, b and Vzz are from the principal values whose axes lie nearest to HSE06's. An atom's spin is the net spin, in electrons, of all the space that is nearer to it than to any other atom, so a vacancy's is shared among its neighbours. The parts by angular momentum are those within its PAW sphere, which misses much of a diffuse orbital and can take in some of a neighbour's. Places are in Å from the defect's middle. They and the axes are in the Cartesian frame of the primitive cell below. A small v is a vacancy.", "structure_in_HSE06": {"in_words": "One Bi lies on a 4-fold site of Ga, with 4 As at 2.74 Å.", "atoms_as_element_x_y_z_spin": ["Bi 0.00 0.00 0.00 0.00", "As -1.58 1.58 -1.58 0.19", "As 1.58 1.59 1.58 0.19", "As 1.58 -1.58 -1.59 0.19", "As -1.59 -1.58 1.58 0.19"]}, "spin_on_all_atoms_by_element": {"HSE06": {"As": 0.89, "Bi": 0.0, "Ga": 0.1}, "DD-PBE0": {"As": 0.84, "Bi": 0.03, "Ga": 0.12}, "r²SCAN": {"As": 0.9, "Bi": 0.0, "Ga": 0.1}, "PBEsol": {"As": 0.8, "Bi": 0.05, "Ga": 0.15}, "PBEsol on the mesh": {"As": 0.8, "Bi": 0.05, "Ga": 0.15}}, "isotopes": {"²⁰⁹Bi": {"I": "9/2", "γ/2π_MHz/T": 6.962, "Q_barn": -0.516, "natural_abundance_percent": 100.0, "tests_on_radicals": {"with s-like spin": {"all_electron_a_in_HSE06_MHz": 4787, "VASP's_error_percent": {"HSE06": 11, "r²SCAN": 16, "PBEsol": 15}}, "with pure p spin": {"all_electron_a_in_HSE06_MHz": -1416, "VASP's_error_percent": {"HSE06": 11, "r²SCAN": 11, "PBEsol": 9}}, "VASP's_error_in_b_in_HSE06_percent": 3}}, "⁷⁵As": {"I": "3/2", "γ/2π_MHz/T": 7.315, "Q_barn": 0.314, "natural_abundance_percent": 100.0, "tests_on_radicals": {"with s-like spin": {"all_electron_a_in_HSE06_MHz": 1127, "VASP's_error_percent": {"HSE06": 2, "r²SCAN": -3, "PBEsol": 3}}, "with pure p spin": {"all_electron_a_in_HSE06_MHz": -25.0, "VASP's_error_percent": {"HSE06": 43, "r²SCAN": 218, "PBEsol": -30}}, "VASP's_error_in_b_in_HSE06_percent": 1}}, "⁶⁹Ga": {"I": "3/2", "γ/2π_MHz/T": 10.248, "Q_barn": 0.171, "natural_abundance_percent": 60.108, "tests_on_radicals": {"with s-like spin": {"all_electron_a_in_HSE06_MHz": 1783, "VASP's_error_percent": {"HSE06": 1, "r²SCAN": -4, "PBEsol": 1}}, "with pure p spin": {"all_electron_a_in_HSE06_MHz": -310, "VASP's_error_percent": {"HSE06": 6, "r²SCAN": 39, "PBEsol": 2}}, "VASP's_error_in_b_in_HSE06_percent": 3}}}, "about_the_shells": "No symmetry was imposed on the runs. The approximate point group has those of the crystal's operations that keep the nearby atoms within 0.07 Å (0.2 Å in a flexible network, if its bonds match), and the main spins and their couplings within 15%, in HSE06 or on a mesh if one was run. Spins and tensors are averaged over it, since the supercell and its k-point often have less symmetry than the defect. Where they split like nuclei by more than that, the group found is too low. A shell is the nuclei of one element that lie about as far from the defect's middle and whose principal values match within about 5% of the largest, by symmetry or by chance. Its values are their mean, and its place, neighbours and axis are those of one of them. Only the defect's own atoms, those with the most spin and the most strongly coupled are given, and none that lies nearly as close to the defect's image in the next cell. The values are for one frozen structure, whose spin can be gathered on fewer atoms than ESR finds. A real centre that hops or tunnels between like distortions shows their average, and one on another of the host's sites may differ.", "approximate_point_group": "Td", "shells": [{"nucleus": "²⁰⁹Bi", "count": 1, "role": "the defect's own", "place_Å": "0.00 0.00 0.00", "from_the_nearest_atom_with_the_most_spin_Å": 2.74, "neighbours": "4 As at 2.74 Å", "spin_on_each_atom": {"HSE06": 0.003, "DD-PBE0": 0.031, "r²SCAN": -0.002, "PBEsol": 0.053, "PBEsol on the mesh": 0.053}, "spin_in_its_sphere_in_HSE06": {"s": 0.1, "p": -0.07, "d": 0.003}, "isotropic_a_MHz": {"HSE06": 12304, "DD-PBE0": 11131, "r²SCAN": 12359, "PBEsol": 10143, "PBEsol on the mesh": 10148}, "axial_b_MHz": {"HSE06": 0.0, "DD-PBE0": 0.0, "r²SCAN": 0.0, "PBEsol": 0.0, "PBEsol on the mesh": 0.0}, "principal_values_in_HSE06_MHz": [12304, 12304, 12304]}, {"nucleus": "⁷⁵As", "count": 4, "role": "the one with the most spin in HSE06", "place_Å": "-1.58 1.58 -1.58", "neighbours": "3 Ga at 2.45 to 2.46 Å and 1 Bi at 2.74 Å", "spin_on_each_atom": {"HSE06": 0.186, "DD-PBE0": 0.171, "r²SCAN": 0.187, "PBEsol": 0.155, "PBEsol on the mesh": 0.155}, "spin_in_its_sphere_in_HSE06": {"s": 0.006, "p": 0.099}, "isotropic_a_MHz": {"HSE06": 100.0, "DD-PBE0": 76.9, "r²SCAN": 98.2, "PBEsol": 73.5, "PBEsol on the mesh": 72.9}, "axial_b_MHz": {"HSE06": 66.9, "DD-PBE0": 61.2, "r²SCAN": 67.7, "PBEsol": 55.3, "PBEsol on the mesh": 55.4}, "principal_values_in_HSE06_MHz": [234, 33.1, 33.0], "axis_of_b_in_HSE06": "0.58 -0.58 0.58", "quadrupole_coupling_eQVzz/h_MHz": {"HSE06": 88.8, "DD-PBE0": 81.9, "r²SCAN": 80.7, "PBEsol": 78.9, "PBEsol on the mesh": 78.7}, "η_in_HSE06": 0.0}, {"nucleus": "⁷⁵As", "count": 12, "place_Å": "4.28 -1.42 -4.28", "from_the_nearest_atom_with_the_most_spin_Å": 3.82, "neighbours": "4 Ga at 2.44 to 2.46 Å", "spin_on_each_atom": {"HSE06": 0.009, "DD-PBE0": 0.009, "r²SCAN": 0.009, "PBEsol": 0.009, "PBEsol on the mesh": 0.009}, "spin_in_its_sphere_in_HSE06": {"p": 0.004}, "isotropic_a_MHz": {"HSE06": 15.8, "DD-PBE0": 14.8, "r²SCAN": 16.4, "PBEsol": 15.0, "PBEsol on the mesh": 15.2}, "axial_b_MHz": {"HSE06": 2.69, "DD-PBE0": 2.68, "r²SCAN": 2.78, "PBEsol": 2.6, "PBEsol on the mesh": 2.59}, "principal_values_in_HSE06_MHz": [21.2, 13.4, 12.8], "axis_of_b_in_HSE06": "-0.65 0.39 0.65", "quadrupole_coupling_eQVzz/h_MHz": {"HSE06": 5.75, "DD-PBE0": 5.44, "r²SCAN": 5.55, "PBEsol": 5.21, "PBEsol on the mesh": 5.21}, "η_in_HSE06": 0.77}, {"nucleus": "⁶⁹Ga", "count": 12, "place_Å": "2.90 0.03 -2.90", "from_the_nearest_atom_with_the_most_spin_Å": 2.46, "neighbours": "4 As at 2.44 to 2.46 Å", "spin_on_each_atom": {"HSE06": 0.003, "DD-PBE0": 0.004, "r²SCAN": 0.002, "PBEsol": 0.005, "PBEsol on the mesh": 0.005}, "spin_in_its_sphere_in_HSE06": {"s": -0.001, "p": -0.002, "d": 0.003}, "isotropic_a_MHz": {"HSE06": -20.3, "DD-PBE0": -15.7, "r²SCAN": -17.3, "PBEsol": -11.2, "PBEsol on the mesh": -11.2}, "axial_b_MHz": {"HSE06": -0.22, "DD-PBE0": -0.06, "r²SCAN": -0.4, "PBEsol": 0.02, "PBEsol on the mesh": 0.02}, "principal_values_in_HSE06_MHz": [-20.7, -20.3, -19.9]}, {"nucleus": "⁶⁹Ga", "count": 12, "place_Å": "5.69 -5.68 0.00", "from_the_nearest_atom_with_the_most_spin_Å": 6.02, "neighbours": "4 As at 2.45 Å", "spin_on_each_atom": {"HSE06": 0.004, "DD-PBE0": 0.005, "r²SCAN": 0.005, "PBEsol": 0.005, "PBEsol on the mesh": 0.005}, "spin_in_its_sphere_in_HSE06": {"s": 0.002, "p": 0.003}, "isotropic_a_MHz": {"HSE06": 18.3, "DD-PBE0": 20.1, "r²SCAN": 19.5, "PBEsol": 23.2, "PBEsol on the mesh": 24.5}, "axial_b_MHz": {"HSE06": 1.12, "DD-PBE0": 1.12, "r²SCAN": 1.24, "PBEsol": 1.09, "PBEsol on the mesh": 1.09}, "principal_values_in_HSE06_MHz": [20.6, 17.2, 17.2], "axis_of_b_in_HSE06": "0.55 -0.55 0.63"}, {"nucleus": "⁶⁹Ga", "count": 12, "place_Å": "5.68 2.85 -2.84", "from_the_nearest_atom_with_the_most_spin_Å": 6.16, "neighbours": "4 As at 2.45 to 2.46 Å", "spin_on_each_atom": {"HSE06": 0.0, "DD-PBE0": 0.0, "r²SCAN": 0.0, "PBEsol": 0.0, "PBEsol on the mesh": 0.0}, "isotropic_a_MHz": {"HSE06": -0.91, "DD-PBE0": -0.48, "r²SCAN": -0.78, "PBEsol": 0.23, "PBEsol on the mesh": 0.19}, "axial_b_MHz": {"HSE06": -0.03, "DD-PBE0": -0.02, "r²SCAN": -0.04, "PBEsol": -0.01, "PBEsol on the mesh": -0.02}, "principal_values_in_HSE06_MHz": [-0.98, -0.89, -0.87]}, {"nucleus": "⁶⁹Ga", "count": 4, "place_Å": "5.67 -5.67 5.67", "from_the_nearest_atom_with_the_most_spin_Å": 9.28, "neighbours": "4 As at 2.45 to 2.46 Å", "spin_on_each_atom": {"HSE06": 0.0, "DD-PBE0": 0.0, "r²SCAN": 0.0, "PBEsol": 0.0, "PBEsol on the mesh": 0.0}, "isotropic_a_MHz": {"HSE06": 0.61, "DD-PBE0": 1.06, "r²SCAN": 0.75, "PBEsol": 1.87, "PBEsol on the mesh": 2.27}, "axial_b_MHz": {"HSE06": 0.01, "DD-PBE0": 0.01, "r²SCAN": 0.01, "PBEsol": 0.02, "PBEsol on the mesh": 0.02}, "principal_values_in_HSE06_MHz": [0.64, 0.6, 0.6]}], "agreement_between_methods": {"about": "Each is against HSE06. The overlap is 1 − Σ|s − s′|/Σ(|s| + |s′|) over all atoms, and is 1 where their spins are the same. The counts and the mean are over the shells above that have a principal value of 5 MHz or more in HSE06, and the mean is of the changes' sizes, in the principal value whose axis lies nearest to that of HSE06's largest.", "DD-PBE0": {"overlap_of_the_atoms'_spins": 0.94, "shells_with_the_same_sign_of_a": "5 of 5", "same_strongest_shell": true, "mean_change_in_the_largest_principal_value_percent": 12}, "r²SCAN": {"overlap_of_the_atoms'_spins": 0.98, "shells_with_the_same_sign_of_a": "5 of 5", "same_strongest_shell": true, "mean_change_in_the_largest_principal_value_percent": 5}, "PBEsol": {"overlap_of_the_atoms'_spins": 0.88, "shells_with_the_same_sign_of_a": "5 of 5", "same_strongest_shell": true, "mean_change_in_the_largest_principal_value_percent": 23}}, "host_crystal": {"space_group": "F-43m", "primitive_cell_Å": ["2.8340 -2.8341 0.0000", "-2.8340 0.0000 -2.8340", "2.8340 2.8341 0.0000"], "supercell_matrix": [[3, 6, 3], [3, 0, 3], [3, 0, -3]], "nearest_image_Å": 17}, "run_times": ["a rough start in PBEsol or PBEsol+U, an HSE06 relaxation, and the couplings in HSE06 and then in the three other methods, and in PBEsol on a mesh, in VASP (216 atoms): 7,560 s on 32 vCPUs (AMD EPYC)."]}